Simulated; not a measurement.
{"formula": "KTlFeBr5", "space_group": "C2/c", "property": "Bader charges", "method": {"name": "r²SCAN+U+rVV10 (U = 2.5 eV on Fe), with Bader's analysis of the density", "program": "our DFT code", "known_error": "In our tests on over 100 crystals, our DFT code's and VASP's mean charges of an element differed by 0.01 e in the median, and by about 0.3 e at most, in perchlorates, where our DFT code's match a calculation with all the electrons."}, "notes": ["Sites are numbered by element in the order of the structure's list, and are given only where an element's atoms differ by 0.05 e or more.", "A Bader charge is not an oxidation state: in a salt it's usually smaller, and in an alloy it also counts how the atoms share the space.", "Our own script averages the atoms' charges, and gives any maximum of the density on a bond between two like atoms of a non-metal or metalloid to those atoms.", "The values leave out spin–orbit coupling.", "The remaining notes are on the crystal's structure and ground state.", "In our tests on five chlorides and bromides, the gap in r²SCAN with a U was up to 1.5 eV too narrow.", "r²SCAN+U+rVV10 can choose the wrong magnetic order, or give one to a crystal that really has none."], "caution": "The crystal's structure or ground state is in some doubt; see the notes after the results.", "values": {"mean_charges_e": {"K": 0.86, "Tl": 0.72, "Fe": 1.42, "Br": -0.6}, "charges_of_unlike_sites_e": {"Br1": -0.71, "Br2": -0.61, "Br3": -0.54}, "mean_basin_volumes_Å3": {"K": 23.1, "Tl": 35.1, "Fe": 12.2, "Br": 40.3}}, "structure": {"cell": {"a": 10.772, "b": 15.262, "c": 7.845, "beta": 122.14}, "sites": [["K", "4c", 0.25, 0.25, 0], ["Tl", "4e", 0, 0.0888, 0.25], ["Fe", "4e", 0, 0.395, 0.25], ["Br", "4e", 0, 0.8933, 0.25], ["Br", "8f", 0.0717, 0.2967, 0.5222], ["Br", "8f", 0.1979, 0.4804, 0.3083]], "relaxed_in": "r²SCAN+U+rVV10 (U = 2.5 eV on Fe)", "starting_structure": "a calculated one from the Alexandria database"}, "ground_state": {"method": "r²SCAN+U+rVV10", "program": "our DFT code", "energy_above_hull_meV_per_atom": 77, "magnetic_order": "antiferromagnetic"}, "notes_on_the_results": {"notes": ["The remaining notes are on the crystal's structure and ground state.", "The crystal's relaxation moved far from the starting structure."]}, "run_times": {"this_property": ["Our DFT code, r²SCAN+U+rVV10 single point with Bader charges (16 atoms, 80 k-points, spin-polarised): 2.3 min on 16 vCPUs (Intel Xeon)."]}}